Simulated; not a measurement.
{"material": "amorphous Nd₁O₀.₉₁N₀.₃₉ on 3C-SiC", "family": "amorphous insulators on silicon, germanium and other cubic channels", "design": {"channel": "3C-SiC", "host": "Nd", "guest": null, "share": 0.3, "nitrogen": 0.3}, "what": "one periodic stack of amorphous Nd₁O₀.₉₁N₀.₃₉ and 3C-SiC(001), with two interfaces", "formula": "Nd35C60N19O44Si70", "method": "A stack is periodic, with two abrupt interfaces on 3C-SiC(001), and has no native oxide, interlayer, hydrogen or fixed charge. Both of the channel's faces end in Si. The insulator has just enough extra anions to take the electrons of the faces' cut bonds. The insulator was melted and quenched between the faces by the learned potential PET-MAD, with every mass set to 25 u, under restraints that keep the channel whole, its back bonds free of anions, the anions apart and the film unpolarised. Then r²SCAN relaxed it for up to about eight steps at one k-point, with the channel's inner planes held, and lined up the two sides by the potentials at their atoms. The insulator's edges are medians over 6 cells of the glass alone, which PET-MAD quenched and r²SCAN relaxed. They are from PBE0 with 1/ε∞ of exact exchange, in one snapshot of PET-MAD's zero-point and 300 K vibrations. The channel's edges are HSE06's at r²SCAN's lattice, with the valence edge raised as spin–orbit coupling raises r²SCAN's. The code is our DFT code, but for the channel's lattice and spin–orbit shift and the glass's ε∞, which are VASP's.", "check_against_measurements": {"summary": "This method failed its check, against internal photoemission from one group on 12 channels and photoemission from seven groups on silicon. Between channels, a change in the insulator's conduction edge over the channel's valence edge was 0.68 eV off (root mean square), where 0.5 was allowed and predicting no change gives 0.70. A change of insulator was 0.69 eV off for electrons, against 0.64, and 0.87 for holes, against 0.92. Without silica, both were about twice as far off as predicting no change. Against internal photoemission, the conduction edges of insulators other than silica lay 0.5 eV too low on silicon, on average, and 0.5 eV too high on germanium. Barriers for holes were 0.7 eV too high on average, and Al₂O₃'s and HfO₂'s on silicon 0.9 to 2.3 eV too high. Nine of the alloy channels weren't compared, SiGe among them. The channel's gap, which the barrier for electrons subtracts, is unchecked, as are the density, the permittivity and the bonds.", "properties": {}}, "known_limit": "Where our DFT code holds a lanthanide's 4f shell in the core, it uses pslibrary's PAW files with an added f projector. That projector was set by agreement with VASP, so a repeat in VASP isn't wholly independent.", "caveats": ["The potential feels no long-range field, and it sets where the ions near the interface end up, and so the interface's dipole. Melting eight pairs again in r²SCAN moved their mean barriers by up to 0.7 eV, and the standard errors leave that out.", "A stack has a gap if r²SCAN gives it over 0.3 eV at its one k-point. The others are averaged in, and the mean is unsound if they are the majority.", "The learned potential treated Nd as La. DFT has Nd with its 4f shell in the core, so the edges leave out any 4f levels.", "By our own rule, a cell is partly crystallised if its cations' strongest Bragg peak is over half a perfect crystal's. Glassy ones have 0.15 to 0.4 of it, and some lie between.", "The hybrid's gaps of these glasses can miss those of real films by about 2 eV either way. Silica's is 9.9 eV against a measured 8.9 (Afanas'ev and Stesmans, 2000)."], "this_stack": {"electron_barrier_ev": 1.179, "hole_barrier_ev": -0.584, "r2scan_gap_at_one_k_point_ev": 1.514}, "mean_of_all_stacks": {"electron_barrier_ev": 0.916, "hole_barrier_ev": -0.321, "percent_with_a_gap": 90.0}, "partly_crystallised": false, "strongest_bragg_peak_of_the_cations": 0.332, "mean_atom_of_the_channel_faces": {"bonds_to_insulator_anions": 2.0, "bonds_to_insulator_cations": 0.0, "bonds_along_the_face": 0.0, "share_with_under_four_bonds": 0.0}, "largest_force_left_ev_angstrom": 0.406, "quench_ps": 13.8, "structure_from_learned_potential": {"lattice_angstrom": [[8.708, 4.354, 0.0], [-4.354, 8.708, 0.0], [0.0, 0.0, 33.488]], "sites_fractional": [["Si", 0.9937, 0.9981, 0.3886], ["Si", 0.2862, 0.099, 0.3885], ["Si", 0.2245, 0.4127, 0.3916], ["Si", 0.5145, 0.5054, 0.3862], ["Si", 0.4, 0.8035, 0.3899], ["Si", 0.694, 0.9008, 0.3899], ["Si", 0.574, 0.1949, 0.3862], ["Si", 0.8624, 0.2876, 0.399], ["Si", 0.8102, 0.6041, 0.3894], ["Si", 0.1001, 0.7009, 0.3883], ["C", 0.2473, 0.2545, 0.3587], ["C", 0.345, 0.9509, 0.3577], ["C", 0.4529, 0.6544, 0.3572], ["C", 0.5467, 0.3503, 0.3555], ["C", 0.643, 0.0486, 0.3571], ["C", 0.7502, 0.7519, 0.3579], ["C", 0.8485, 0.4432, 0.3612], ["C", 0.9402, 0.1538, 0.3611], ["C", 0.0492, 0.8517, 0.3571], ["C", 0.1558, 0.5505, 0.3579], ["Si", 0.0942, 0.2037, 0.3264], ["Si", 0.198, 0.9001, 0.3243], ["Si", 0.302, 0.6011, 0.3244], ["Si", 0.3961, 0.3004, 0.3238], ["Si", 0.4959, 0.9981, 0.3243], ["Si", 0.6021, 0.702, 0.3245], ["Si", 0.702, 0.3986, 0.3248], ["Si", 0.7964, 0.1007, 0.3253], ["Si", 0.8994, 0.8001, 0.3246], ["Si", 0.0011, 0.4959, 0.3266], ["C", 0.15, 0.05, 0.2925], ["C", 0.45, 0.15, 0.2925], ["C", 0.35, 0.45, 0.2925], ["C", 0.65, 0.55, 0.2925], ["C", 0.55, 0.85, 0.2925], ["C", 0.85, 0.95, 0.2925], ["C", 0.75, 0.25, 0.2925], ["C", 0.05, 0.35, 0.2925], ["C", 0.95, 0.65, 0.2925], ["C", 0.25, 0.75, 0.2925], ["Si", 0.0, 0.0, 0.26], ["Si", 0.3, 0.1, 0.26], ["Si", 0.2, 0.4, 0.26], ["Si", 0.5, 0.5, 0.26], ["Si", 0.4, 0.8, 0.26], ["Si", 0.7, 0.9, 0.26], ["Si", 0.6, 0.2, 0.26], ["Si", 0.9, 0.3, 0.26], ["Si", 0.8, 0.6, 0.26], ["Si", 0.1, 0.7, 0.26], ["C", 0.25, 0.25, 0.2275], ["C", 0.35, 0.95, 0.2275], ["C", 0.45, 0.65, 0.2275], ["C", 0.55, 0.35, 0.2275], ["C", 0.65, 0.05, 0.2275], ["C", 0.75, 0.75, 0.2275], ["C", 0.85, 0.45, 0.2275], ["C", 0.95, 0.15, 0.2275], ["C", 0.05, 0.85, 0.2275], ["C", 0.15, 0.55, 0.2275], ["Si", 0.1, 0.2, 0.195], ["Si", 0.2, 0.9, 0.195], ["Si", 0.3, 0.6, 0.195], ["Si", 0.4, 0.3, 0.195], ["Si", 0.5, 1.0, 0.195], ["Si", 0.6, 0.7, 0.195], ["Si", 0.7, 0.4, 0.195], ["Si", 0.8, 0.1, 0.195], ["Si", 0.9, 0.8, 0.195], ["Si", 1.0, 0.5, 0.195], ["C", 0.15, 0.05, 0.1625], ["C", 0.45, 0.15, 0.1625], ["C", 0.35, 0.45, 0.1625], ["C", 0.65, 0.55, 0.1625], ["C", 0.55, 0.85, 0.1625], ["C", 0.85, 0.95, 0.1625], ["C", 0.75, 0.25, 0.1625], ["C", 0.05, 0.35, 0.1625], ["C", 0.95, 0.65, 0.1625], ["C", 0.25, 0.75, 0.1625], ["Si", 0.0, 0.0, 0.13], ["Si", 0.3, 0.1, 0.13], ["Si", 0.2, 0.4, 0.13], ["Si", 0.5, 0.5, 0.13], ["Si", 0.4, 0.8, 0.13], ["Si", 0.7, 0.9, 0.13], ["Si", 0.6, 0.2, 0.13], ["Si", 0.9, 0.3, 0.13], ["Si", 0.8, 0.6, 0.13], ["Si", 0.1, 0.7, 0.13], ["C", 0.25, 0.25, 0.0975], ["C", 0.35, 0.95, 0.0975], ["C", 0.45, 0.65, 0.0975], ["C", 0.55, 0.35, 0.0975], ["C", 0.65, 0.05, 0.0975], ["C", 0.75, 0.75, 0.0975], ["C", 0.85, 0.45, 0.0975], ["C", 0.95, 0.15, 0.0975], ["C", 0.05, 0.85, 0.0975], ["C", 0.15, 0.55, 0.0975], ["Si", 0.0976, 0.2038, 0.0648], ["Si", 0.1982, 0.9058, 0.0648], ["Si", 0.3036, 0.6027, 0.0638], ["Si", 0.4009, 0.3025, 0.0656], ["Si", 0.499, 0.999, 0.0658], ["Si", 0.5977, 0.6955, 0.064], ["Si", 0.7017, 0.396, 0.0653], ["Si", 0.8034, 0.0967, 0.0654], ["Si", 0.9013, 0.7995, 0.065], ["Si", 0.0003, 0.5007, 0.065], ["C", 0.1462, 0.0563, 0.0321], ["C", 0.4505, 0.1511, 0.0342], ["C", 0.3559, 0.4519, 0.0297], ["C", 0.6502, 0.5427, 0.0307], ["C", 0.5475, 0.8476, 0.0306], ["C", 0.8529, 0.9478, 0.0315], ["C", 0.7547, 0.2446, 0.033], ["C", 0.0492, 0.3549, 0.0319], ["C", 0.9521, 0.651, 0.032], ["C", 0.2534, 0.7572, 0.0315], ["Si", 0.0003, 0.0047, 0.9966], ["Si", 0.2918, 0.1293, 0.002], ["Si", 0.1998, 0.405, 0.9995], ["Si", 0.5152, 0.4643, 0.9964], ["Si", 0.3899, 0.8296, 0.9977], ["Si", 0.7046, 0.8897, 0.0018], ["Si", 0.6074, 0.1788, 0.0042], ["Si", 0.9004, 0.2991, 0.9983], ["Si", 0.804, 0.5911, 0.0004], ["Si", 0.1031, 0.7099, 0.0006], ["N", 0.2735, 0.1396, 0.5219], ["N", 0.0166, 0.8863, 0.5158], ["Nd", 0.2586, 0.5231, 0.6616], ["O", 0.5112, 0.1465, 0.6307], ["Nd", 0.4737, 0.5386, 0.7625], ["O", 0.5733, 0.0074, 0.7088], ["O", 0.3954, 0.7627, 0.9539], ["N", 0.837, 0.7005, 0.6898], ["N", 0.621, 0.7493, 0.7772], ["O", 0.3014, 0.7054, 0.7848], ["O", 0.0828, 0.3651, 0.6973], ["O", 0.8339, 0.8489, 0.8755], ["Nd", 0.942, 0.094, 0.4946], ["N", 0.9966, 0.9933, 0.6973], ["N", 0.8504, 0.4518, 0.9706], ["Nd", 0.6856, 0.4183, 0.9091], ["N", 0.4523, 0.8432, 0.5218], ["Nd", 0.1353, 0.8536, 0.743], ["O", 0.475, 0.9515, 0.8684], ["Nd", 0.3431, 0.2427, 0.5881], ["N", 0.946, 0.1527, 0.9706], ["O", 0.8464, 0.6645, 0.5999], ["Nd", 0.7398, 0.8404, 0.5655], ["O", 0.3812, 0.458, 0.413], ["O", 0.6973, 0.2428, 0.4156], ["O", 0.866, 0.3003, 0.542], ["O", 0.1694, 0.6587, 0.6064], ["O", 0.9071, 0.1153, 0.7853], ["N", 0.2929, 0.3853, 0.7894], ["Nd", 0.0172, 0.6741, 0.4849], ["O", 0.2496, 0.7495, 0.4129], ["O", 0.5674, 0.3084, 0.9756], ["O", 0.4365, 0.4665, 0.6093], ["Nd", 0.3787, 0.6321, 0.5639], ["O", 0.5925, 0.2391, 0.8696], ["Nd", 0.7141, 0.1958, 0.5919], ["O", 0.1407, 0.0495, 0.4133], ["O", 0.2246, 0.0329, 0.616], ["N", 0.2328, 0.0286, 0.7855], ["Nd", 0.3698, 0.5998, 0.9015], ["Nd", 0.0102, 0.4921, 0.576], ["O", 0.7276, 0.0161, 0.5127], ["Nd", 0.7919, 0.2913, 0.8121], ["Nd", 0.2168, 0.9273, 0.5516], ["O", 0.8462, 0.954, 0.414], ["Nd", 0.7739, 0.8913, 0.7315], ["O", 0.754, 0.7459, 0.9754], ["O", 0.4318, 0.1502, 0.4137], ["N", 0.964, 0.4306, 0.7841], ["O", 0.4752, 0.4896, 0.6941], ["Nd", 0.713, 0.3848, 0.4962], ["O", 0.9607, 0.7869, 0.7912], ["Nd", 0.0141, 0.9904, 0.8348], ["O", 0.3485, 0.9885, 0.979], ["Nd", 0.8751, 0.4782, 0.7188], ["O", 0.5587, 0.2495, 0.5376], ["Nd", 0.2921, 0.3765, 0.4866], ["Nd", 0.5871, 0.7142, 0.4773], ["O", 0.1641, 0.7467, 0.8817], ["N", 0.5464, 0.8555, 0.417], ["O", 0.1463, 0.3497, 0.6145], ["O", 0.6561, 0.5515, 0.4136], ["Nd", 0.2743, 0.9418, 0.9118], ["O", 0.1533, 0.5601, 0.9746], ["O", 0.8842, 0.5122, 0.8757], ["Nd", 0.0576, 0.2781, 0.9116], ["N", 0.2452, 0.2641, 0.9714], ["O", 0.8707, 0.1639, 0.8728], ["O", 0.7904, 0.6143, 0.5066], ["O", 0.2344, 0.7583, 0.6843], ["N", 0.7756, 0.321, 0.6546], ["Nd", 0.1374, 0.5528, 0.8179], ["N", 0.9545, 0.6557, 0.4148], ["Nd", 0.7714, 0.6774, 0.8257], ["Nd", 0.6865, 0.0356, 0.8968], ["O", 0.1463, 0.39, 0.4323], ["O", 0.909, 0.2928, 0.4454], ["O", 0.2319, 0.4247, 0.8768], ["O", 0.5144, 0.5298, 0.952], ["Nd", 0.0089, 0.1775, 0.652], ["N", 0.5386, 0.7728, 0.6129], ["O", 0.8538, 0.001, 0.6061], ["N", 0.0566, 0.8519, 0.9705], ["Nd", 0.4183, 0.9237, 0.6548], ["N", 0.1725, 0.5323, 0.5243], ["N", 0.1748, 0.117, 0.8768], ["O", 0.5733, 0.5656, 0.865], ["Nd", 0.5872, 0.2478, 0.694], ["Nd", 0.9616, 0.6983, 0.9158], ["Nd", 0.9999, 0.8105, 0.6453], ["O", 0.4934, 0.5171, 0.5008], ["Nd", 0.4371, 0.8941, 0.7998], ["O", 0.6505, 0.0352, 0.9759], ["Nd", 0.4943, 0.0607, 0.4939], ["Nd", 0.6534, 0.5904, 0.6437], ["O", 0.6711, 0.3718, 0.7537], ["Nd", 0.3535, 0.2386, 0.8432], ["Nd", 0.1213, 0.2382, 0.7574]]}, "structure_after_r2scan": {"lattice_angstrom": [[8.708, 4.354, 0.0], [-4.354, 8.708, 0.0], [0.0, 0.0, 33.488]], "sites_fractional": [["Si", 0.9947, 0.9984, 0.3883], ["Si", 0.2877, 0.099, 0.3888], ["Si", 0.2249, 0.4105, 0.3923], ["Si", 0.5161, 0.5058, 0.3869], ["Si", 0.4022, 0.8034, 0.3906], ["Si", 0.6947, 0.9005, 0.3904], ["Si", 0.5755, 0.1948, 0.3865], ["Si", 0.8636, 0.2881, 0.3992], ["Si", 0.8123, 0.6045, 0.3905], ["Si", 0.101, 0.7003, 0.3891], ["C", 0.2488, 0.254, 0.3587], ["C", 0.3463, 0.9507, 0.358], ["C", 0.4541, 0.6541, 0.3574], ["C", 0.5476, 0.3506, 0.3558], ["C", 0.6436, 0.0485, 0.3572], ["C", 0.7515, 0.7516, 0.3582], ["C", 0.8489, 0.4436, 0.3615], ["C", 0.9409, 0.1544, 0.3609], ["C", 0.0499, 0.851, 0.3572], ["C", 0.1566, 0.5494, 0.3584], ["Si", 0.0952, 0.2037, 0.3266], ["Si", 0.1987, 0.9, 0.3248], ["Si", 0.3025, 0.6009, 0.325], ["Si", 0.3971, 0.3009, 0.3241], ["Si", 0.4965, 0.9981, 0.3246], ["Si", 0.6028, 0.7022, 0.325], ["Si", 0.7024, 0.3986, 0.3253], ["Si", 0.7967, 0.1008, 0.3256], ["Si", 0.9, 0.8, 0.325], ["Si", 0.0016, 0.496, 0.3271], ["C", 0.15, 0.05, 0.2925], ["C", 0.45, 0.15, 0.2925], ["C", 0.35, 0.45, 0.2925], ["C", 0.65, 0.55, 0.2925], ["C", 0.55, 0.85, 0.2925], ["C", 0.85, 0.95, 0.2925], ["C", 0.75, 0.25, 0.2925], ["C", 0.05, 0.35, 0.2925], ["C", 0.95, 0.65, 0.2925], ["C", 0.25, 0.75, 0.2925], ["Si", 0.0, 0.0, 0.26], ["Si", 0.3, 0.1, 0.26], ["Si", 0.2, 0.4, 0.26], ["Si", 0.5, 0.5, 0.26], ["Si", 0.4, 0.8, 0.26], ["Si", 0.7, 0.9, 0.26], ["Si", 0.6, 0.2, 0.26], ["Si", 0.9, 0.3, 0.26], ["Si", 0.8, 0.6, 0.26], ["Si", 0.1, 0.7, 0.26], ["C", 0.25, 0.25, 0.2275], ["C", 0.35, 0.95, 0.2275], ["C", 0.45, 0.65, 0.2275], ["C", 0.55, 0.35, 0.2275], ["C", 0.65, 0.05, 0.2275], ["C", 0.75, 0.75, 0.2275], ["C", 0.85, 0.45, 0.2275], ["C", 0.95, 0.15, 0.2275], ["C", 0.05, 0.85, 0.2275], ["C", 0.15, 0.55, 0.2275], ["Si", 0.1, 0.2, 0.195], ["Si", 0.2, 0.9, 0.195], ["Si", 0.3, 0.6, 0.195], ["Si", 0.4, 0.3, 0.195], ["Si", 0.5, 1.0, 0.195], ["Si", 0.6, 0.7, 0.195], ["Si", 0.7, 0.4, 0.195], ["Si", 0.8, 0.1, 0.195], ["Si", 0.9, 0.8, 0.195], ["Si", 1.0, 0.5, 0.195], ["C", 0.15, 0.05, 0.1625], ["C", 0.45, 0.15, 0.1625], ["C", 0.35, 0.45, 0.1625], ["C", 0.65, 0.55, 0.1625], ["C", 0.55, 0.85, 0.1625], ["C", 0.85, 0.95, 0.1625], ["C", 0.75, 0.25, 0.1625], ["C", 0.05, 0.35, 0.1625], ["C", 0.95, 0.65, 0.1625], ["C", 0.25, 0.75, 0.1625], ["Si", 0.0, 0.0, 0.13], ["Si", 0.3, 0.1, 0.13], ["Si", 0.2, 0.4, 0.13], ["Si", 0.5, 0.5, 0.13], ["Si", 0.4, 0.8, 0.13], ["Si", 0.7, 0.9, 0.13], ["Si", 0.6, 0.2, 0.13], ["Si", 0.9, 0.3, 0.13], ["Si", 0.8, 0.6, 0.13], ["Si", 0.1, 0.7, 0.13], ["C", 0.25, 0.25, 0.0975], ["C", 0.35, 0.95, 0.0975], ["C", 0.45, 0.65, 0.0975], ["C", 0.55, 0.35, 0.0975], ["C", 0.65, 0.05, 0.0975], ["C", 0.75, 0.75, 0.0975], ["C", 0.85, 0.45, 0.0975], ["C", 0.95, 0.15, 0.0975], ["C", 0.05, 0.85, 0.0975], ["C", 0.15, 0.55, 0.0975], ["Si", 0.0974, 0.2023, 0.0642], ["Si", 0.1981, 0.9053, 0.0645], ["Si", 0.3033, 0.6027, 0.0638], ["Si", 0.4013, 0.301, 0.0652], ["Si", 0.4986, 0.9984, 0.0653], ["Si", 0.5978, 0.6956, 0.0638], ["Si", 0.7023, 0.3955, 0.0651], ["Si", 0.803, 0.0967, 0.0649], ["Si", 0.9007, 0.7989, 0.0646], ["Si", 0.9998, 0.5001, 0.0646], ["C", 0.1468, 0.0549, 0.0315], ["C", 0.45, 0.149, 0.0335], ["C", 0.3563, 0.4516, 0.0305], ["C", 0.6519, 0.5429, 0.0318], ["C", 0.5456, 0.8474, 0.0302], ["C", 0.8506, 0.9471, 0.0317], ["C", 0.7536, 0.2439, 0.0327], ["C", 0.0477, 0.3532, 0.0318], ["C", 0.951, 0.6496, 0.0321], ["C", 0.251, 0.7568, 0.0319], ["Si", 0.9986, 0.0015, 0.9963], ["Si", 0.2928, 0.1253, 0.0006], ["Si", 0.1994, 0.4028, 0.0006], ["Si", 0.5185, 0.4655, 0.9979], ["Si", 0.3856, 0.8286, 0.9975], ["Si", 0.7031, 0.8893, 0.0012], ["Si", 0.6068, 0.179, 0.0033], ["Si", 0.8983, 0.2989, 0.997], ["Si", 0.8033, 0.5902, 0.9998], ["Si", 0.1003, 0.7091, 0.0007], ["N", 0.3026, 0.1573, 0.5197], ["N", 0.0241, 0.8856, 0.5144], ["Nd", 0.2881, 0.4851, 0.6595], ["O", 0.5573, 0.1445, 0.6252], ["Nd", 0.5109, 0.5138, 0.759], ["O", 0.6178, 0.9978, 0.6991], ["O", 0.3846, 0.7532, 0.9552], ["N", 0.8529, 0.665, 0.6855], ["N", 0.6507, 0.7291, 0.7736], ["O", 0.3329, 0.6815, 0.7823], ["O", 0.121, 0.3312, 0.6967], ["O", 0.8673, 0.8624, 0.8712], ["Nd", 0.9369, 0.0906, 0.4926], ["N", 0.0315, 0.9588, 0.6932], ["N", 0.8475, 0.4509, 0.9705], ["Nd", 0.6732, 0.4413, 0.9078], ["N", 0.442, 0.8501, 0.5178], ["Nd", 0.1608, 0.8328, 0.7425], ["O", 0.5116, 0.9595, 0.8668], ["Nd", 0.387, 0.2394, 0.5843], ["N", 0.9438, 0.1492, 0.9703], ["O", 0.8927, 0.6403, 0.5962], ["Nd", 0.8014, 0.8311, 0.562], ["O", 0.3823, 0.4583, 0.4132], ["O", 0.6986, 0.2414, 0.4159], ["O", 0.8923, 0.2994, 0.5383], ["O", 0.2073, 0.6349, 0.6073], ["O", 0.9775, 0.1625, 0.7861], ["N", 0.334, 0.3605, 0.7908], ["Nd", 0.0268, 0.6735, 0.486], ["O", 0.2509, 0.7502, 0.4129], ["O", 0.5649, 0.3107, 0.9758], ["O", 0.4688, 0.4617, 0.6055], ["Nd", 0.3959, 0.6327, 0.5639], ["O", 0.6181, 0.2442, 0.8724], ["Nd", 0.7561, 0.1874, 0.588], ["O", 0.1413, 0.0494, 0.4127], ["O", 0.2815, 0.0216, 0.6111], ["N", 0.2733, 0.0039, 0.7824], ["Nd", 0.3356, 0.5605, 0.9144], ["Nd", 0.0495, 0.4683, 0.5752], ["O", 0.7363, 0.0011, 0.5126], ["Nd", 0.8394, 0.3176, 0.8119], ["Nd", 0.2332, 0.9476, 0.5456], ["O", 0.8478, 0.9561, 0.4139], ["Nd", 0.7967, 0.8603, 0.7229], ["O", 0.7527, 0.7457, 0.9755], ["O", 0.4337, 0.1491, 0.4141], ["N", 0.9774, 0.4941, 0.7877], ["O", 0.4948, 0.4426, 0.6945], ["Nd", 0.7297, 0.3961, 0.4965], ["O", 0.9661, 0.8366, 0.7818], ["Nd", 0.0392, 0.0021, 0.8319], ["O", 0.3459, 0.9856, 0.9762], ["Nd", 0.9209, 0.4608, 0.717], ["O", 0.5931, 0.249, 0.5346], ["Nd", 0.3058, 0.3836, 0.4855], ["Nd", 0.59, 0.721, 0.4794], ["O", 0.1837, 0.726, 0.8824], ["N", 0.5491, 0.8541, 0.4178], ["O", 0.1841, 0.3247, 0.613], ["O", 0.6575, 0.5522, 0.4144], ["Nd", 0.3203, 0.9148, 0.9058], ["O", 0.1541, 0.5568, 0.9756], ["O", 0.8539, 0.5403, 0.8747], ["Nd", 0.0784, 0.2439, 0.9123], ["N", 0.2476, 0.2656, 0.9718], ["O", 0.8996, 0.1665, 0.8688], ["O", 0.7993, 0.629, 0.5064], ["O", 0.2043, 0.682, 0.6897], ["N", 0.823, 0.3035, 0.6501], ["Nd", 0.1945, 0.5315, 0.8175], ["N", 0.9566, 0.6553, 0.4158], ["Nd", 0.8336, 0.6853, 0.815], ["Nd", 0.7182, 0.046, 0.8954], ["O", 0.1508, 0.3827, 0.4333], ["O", 0.9087, 0.294, 0.4456], ["O", 0.2215, 0.3961, 0.8768], ["O", 0.5218, 0.5398, 0.9555], ["Nd", 0.0449, 0.1509, 0.6495], ["N", 0.5956, 0.7684, 0.606], ["O", 0.9036, 0.0047, 0.6008], ["N", 0.05, 0.8473, 0.9711], ["Nd", 0.4829, 0.9316, 0.6434], ["N", 0.188, 0.535, 0.5231], ["N", 0.2038, 0.0911, 0.8784], ["O", 0.5065, 0.5417, 0.8711], ["Nd", 0.6382, 0.2373, 0.6893], ["Nd", 0.968, 0.7097, 0.9123], ["Nd", 0.039, 0.7694, 0.6462], ["O", 0.5077, 0.5188, 0.5005], ["Nd", 0.4654, 0.86, 0.8016], ["O", 0.6513, 0.0349, 0.9749], ["Nd", 0.5115, 0.0627, 0.4923], ["Nd", 0.6999, 0.5761, 0.6345], ["O", 0.7168, 0.3583, 0.7513], ["Nd", 0.3838, 0.2309, 0.8478], ["Nd", 0.1826, 0.213, 0.7552]]}, "definitions": "The barrier for holes is the channel's valence edge less the insulator's, and that for electrons is the insulator's conduction edge less the channel's. By our own rule, the glass's valence edge passes over one filled level for every 20 anions, which in oxides usually puts it 0.2 to 0.7 eV under the highest, and with nitrogen can put it further. Its conduction edge passes over up to as many empty levels that are spread over fewer than ten atoms.", "run_times": ["r²SCAN and HSE06 on the channel's crystal in our DFT code (8 atoms): 9 s on 16 vCPUs (AMD EPYC).", "melt, quench and vibrations of the glass with PET-MAD, 6 runs (92 atoms): 1,351 to 1,465 s each on 4 vCPUs (AMD EPYC).", "r²SCAN relaxation of the glass in our DFT code, 6 runs (92 atoms): 174 to 1,582 s each on 16 vCPUs (AMD EPYC, Intel Xeon).", "levels of the glass in our DFT code, once with HSE06 and twice with dielectric-dependent PBE0, 6 runs (92 atoms): 245 to 805 s each on 16 vCPUs (AMD EPYC, Intel Xeon).", "melt and quench of the insulator on the channel with PET-MAD, 10 runs (228 atoms): 499 to 1,244 s each on 16 vCPUs (AMD EPYC, Intel Xeon).", "r²SCAN relaxation of the stack in our DFT code, 10 runs (228 atoms): 117 to 385 s each on 16 vCPUs (AMD EPYC, Intel Xeon)."]}